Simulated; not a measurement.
{"formula": "SiS2", "space_group": "Ibam", "property": "relaxed structure and ground state", "method": {"name": "r²SCAN+D3", "program": "dft", "in_general": "The crystal is relaxed with density functional theory in a plane-wave PAW code, using r²SCAN+D3, with spin. That is r²SCAN, a meta-GGA functional, with the D3(BJ) correction for dispersion forces. DFT starts from a learned potential's guess (PET-MAD or PET-OMat) where that lies near the starting structure, and from the starting structure too where the guess goes far. A few collinear magnetic orders are tried wherever a moment survives, and the relaxation keeps the starting symmetry unless such an order lowers it. All this is at 0 K, for perfectly ordered crystals, without zero-point energy, spin–orbit coupling or a Hubbard U. D3 adds an attraction between pairs of atoms, whose strength goes by their elements and their numbers of neighbours. It is used with Becke–Johnson damping and without its three-body term. D4 has one, but its pair terms differ too, since they depend on charges and have other fitted numbers. In the binding between layers, chains or molecules, that difference outweighed the triples in about half of 38 crystals that we compared. For some elements the pairs' strength can change abruptly with the number of neighbours, which put steps of up to 75 meV per atom in the energies of their measured crystals as we scaled the cells. Such steps turned up with Cr, Mn, Fe, Co, Ni, Ge, Mo, Tc, Ru, Pd, In, Sn, W, Re, Tl and Pb, though seldom with some of them."}, "structure": {"cell": {"a": 5.499, "b": 9.601, "c": 5.517}, "sites": [["Si", "4a", 0, 0, 0.25], ["S", "8j", 0.2117, 0.1179, 0]], "relaxed_in": "r²SCAN+D3", "starting_structure": "a measured one from the Crystallography Open Database", "before_relaxation": {"space_group": "Ibam", "cell": {"a": 5.6, "b": 9.55, "c": 5.53}, "sites": [["Si", "4a", 0, 0, 0.25], ["S", "8j", 0.208, 0.119, 0]]}}, "values": {"volume_Å3_per_atom": 24.27, "density_g_per_cm3": 2.1, "formation_energy_eV_per_atom": -0.75, "band_gap_eV": 3.13, "least_direct_gap_eV": 3.49, "magnetic_order": "none"}, "measured": ["Measured at an unlisted temperature: a = 5.600 Å, b = 9.550 Å and c = 5.530 Å (Zintl and Loosen, Zeitschrift für Physikalische Chemie, 1935; COD 1010272). Cells that old were often given in kX units, and so may be 0.2% too short. The relaxed volume is 1.5% smaller. In the measured cell, the relaxed fractional coordinates put every atom within 0.03 Å of its measured place."], "notes_on_the_results": {"notes": ["Relaxed SiS₂: space group Ibam, 6 atoms in the primitive cell, 24.27 Å³ per atom, 2.10 g/cm³", "Neighbours: Si has 4 S at 2.13 Å [SiS₄ tetrahedron, angles 99 to 116°]. S has 2 Si at 2.13 Å (81° apart). The shortest Si–Si distance is 2.76 Å.", "The strongest bonds, judged by their lengths, form chains, and the shortest contact between those is S–S at 3.74 Å.", "Formation energy: −0.750 eV per atom, from Si (space group Fd-3m) and orthorhombic S₈ (space group Fddd).", "Magnetism: no moments survive from a start with parallel spins.", "Band gap (r²SCAN+D3): 3.13 eV, indirect, from a point near k = (0.54, 0, 0) to a point near k = (0, 1, 0.17). The least direct gap is 3.49 eV, at the zone-boundary point k = (0, 1, 0). Here k is in the reciprocal axes of the conventional cell."]}, "run_times": {"this_calculation": ["r²SCAN+D3 single point (6 atoms, 72 k-points, spin-polarised): 4 s on 4 vCPUs (AMD EPYC).", "r²SCAN+D3 relaxation, 2 runs (6 atoms): 5 s (245 k-points, 2 steps) and 7 s (72 k-points, 9 steps) on 4 vCPUs (AMD EPYC).", "r²SCAN+D3 single point with band energies, 2 runs (6 atoms, 72 k-points): 4 s (bands at 18 k-points) and 5 s (bands at 97 k-points) on 4 vCPUs (AMD EPYC).", "s-dftd3, D3 dispersion energies at several volumes (6 atoms): 2 s on 4 vCPUs (AMD EPYC).", "Together these used 1.8 vCPU-minutes."]}}